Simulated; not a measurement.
{"formula": "KSrHgSb", "space_group": "F-43m", "property": "refractive index and optical absorption", "method": {"name": "r²SCAN with spin–orbit coupling, by independent particles, with the shift that would give HSE06's gap without the coupling, and without excitons, local fields or phonons", "program": "dft", "known_error": "In our tests it missed 15 measured gaps of compounds of Tl, Pb or Bi by 0.4 eV on average, mostly too low, and eight refractive indices were 4% too high."}, "notes": ["Each transition is smeared by 0.1 eV, which limits how well an onset is placed.", "The onsets share the error of HSE06's gap. In our tests on 150 semiconductors to which it gave 1 to 4 eV, HSE06 missed the measured gap by 0.3 eV on average, and was up to about 1 eV too narrow in ionic ones.", "The remaining notes are on the crystal's structure and ground state.", "The gap in r²SCAN+rVV10 is typically 20 to 30% too narrow, by our tests.", "With spin–orbit coupling a gap in r²SCAN+rVV10 is usually too narrow, so it needn't be nearer the real one than the gap without."], "caution": "Some of these results are doubtful; see the notes after them.", "values": {"refractive_index_at_long_wavelengths": 4.06, "electronic_permittivity": 16.5, "refractive_index_at_589_nm": 3.38, "abbe_number": null, "onset_of_direct_absorption_at_1_per_μm_eV": 0.93, "onset_above_band_gap_eV": 0.0, "onset_of_direct_absorption_at_10_per_μm_eV": 1.22, "direct_absorption_at_589_nm_per_μm": 79, "efficiency_of_an_ideal_solar_cell_0.5_μm_thick_by_direct_absorption_percent": 30.1}, "structure": {"cell": {"a": 8.031}, "sites": [["K", "4a", 0, 0, 0], ["Sr", "4b", 0.5, 0.5, 0.5], ["Hg", "4c", 0.25, 0.25, 0.25], ["Sb", "4d", 0.75, 0.75, 0.75]], "relaxed_in": "r²SCAN+rVV10", "starting_structure": "a calculated one from the Alexandria database"}, "ground_state": {"method": "r²SCAN+rVV10", "program": "dft", "energy_above_hull_meV_per_atom": 11, "magnetic_order": "none"}, "notes_on_the_results": {"notes": ["Every transition is moved up by 0.05 eV, which without the coupling would make the least direct gap 1.38 eV, as in HSE06. The coupling narrows r²SCAN's least direct gap by 0.45 eV, to 0.88 eV, which the shift makes 0.93 eV. The band gap is taken as 0.93 eV too, since the change in r²SCAN's would leave the one in HSE06 at 1.01 eV, above that direct gap.", "Up to 8 eV, the mean ε₂, smoothed by 0.1 eV, has peaks of 27 at 2.0 eV and 6.1 at 6.3 eV.", "Light of 589 nm lies above the direct gap, so the index there is the real part of a complex one, which we haven't tested and which can change fast with the wavelength. The index doesn't rise from 656 nm to 486, where it is 4.46 and 2.34, so it has no Abbe number.", "Sunlight (AM1.5G) offers 51.9 mA/cm² above the band gap of 0.93 eV, of which a film 500 nm thick on a mirror, with no reflection at its front, absorbs 51.2. With only the radiative loss of a perfect absorber with that gap, a film's efficiency would be 30.1%.", "Without the coupling, by the same functional and shift, absorption would reach 1 per μm at 1.38 eV, which is 0.01 eV above its band gap of 1.37 eV; at 589 nm the absorption would be 70 per μm and the index 4.57; a film's efficiency would be 33.0%."]}, "run_times": {"this_property": ["r²SCAN single point, 2 runs (4 atoms): 5 s (4×4×4 k-mesh) and 6 s (7×7×7 k-mesh) on 4 vCPUs (Intel Xeon).", "r²SCAN single point with band energies, 5 runs (4 atoms, 4×4×4 k-mesh): from 5 s (bands at 22 k-points) to 10 s (bands at 34 k-points) on 4 vCPUs (Intel Xeon), summing to 41 s.", "HSE06 single point with band energies (4 atoms, 5×5×5 k-mesh, bands at 5 k-points): 18 s on 16 vCPUs (Intel Xeon).", "r²SCAN+SOC single point with band energies (4 atoms, 4×4×4 k-mesh, with a search for the band edges over many further k-points): 6 s on 16 vCPUs (Intel Xeon).", "r²SCAN+SOC single point with independent-particle optics (4 atoms, 6×6×6 k-mesh, 30×30×30 k-mesh for the optics, 112 bands): 2.6 min on 16 vCPUs (Intel Xeon).", "r²SCAN single point with independent-particle optics (4 atoms, 6×6×6 k-mesh, 30×30×30 k-mesh for the optics, 56 bands): 57 s on 16 vCPUs (Intel Xeon).", "r²SCAN single point with independent-particle optics (4 atoms, 5×5×5 k-mesh, 56 bands, k·p interpolation between the k-points): 13 s on 4 vCPUs (Intel Xeon).", "Together these used 68 vCPU-minutes."]}}